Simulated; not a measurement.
{"formula": "Sr2YAg5S6", "space_group": "C2/m", "property": "point defect", "of": {"defect": "N on S's site", "site": ["S", "4i", 0.1289, 0, 0.4504]}, "method": {"name": "DD-RSH-CAM supercell at one k-point, with the atoms held where r²SCAN left them after a search in PBEsol, and corrected for its size", "program": "VASP 6.6.1, with our DFT code for the band gap and the permittivities, and pydefect 0.10.1 for the correction", "known_error": "Four deep acceptors' levels were 0.4 to 1.2 eV deeper than measured."}, "notes": ["VASP then ran DD-RSH-CAM on four of the defect's structures and on the perfect cell, with the atoms held. Those are the states that were stable in r²SCAN or might become so, and the hybrid hasn't tested any other charge. The valence-band top is the perfect cell's highest level, moved by r²SCAN's step from its k-point to the true top, and the gap of 2.8 eV is DD-RSH-CAM's by our DFT code. DD-RSH-CAM's share of exact exchange falls from 100% at short range to 16% at long range, which is the inverse of the crystal's electronic permittivity, and is half way between at 0.4 Å.", "Only the nearest neighbours are listed, so longer bonds may be left out.", "The remaining notes are on the crystal's structure and ground state.", "r²SCAN puts Cu's and Ag's filled d levels too high, so such a compound's gap is typically 0.6 to 1.1 eV too narrow, and can close."], "structure": {"cell": {"a": 13.724, "b": 4.048, "c": 11.226, "beta": 96.6}, "sites": [["Ag", "2a", 0, 0, 0], ["Ag", "4i", 0.0122, 0, 0.2509], ["Ag", "4i", 0.3479, 0, 0.0415], ["Sr", "4i", 0.2568, 0, 0.6953], ["Y", "2d", 0, 0.5, 0.5], ["S", "4i", 0.1289, 0, 0.4504], ["S", "4i", 0.1579, 0, 0.1135], ["S", "4i", 0.3998, 0, 0.271]], "relaxed_in": "r²SCAN", "starting_structure": "a calculated one, made by putting other elements into a structure from the Materials Project or the Crystallography Open Database and relaxing it with the learned potential PET-OMat"}, "values": {"host_band_gap_eV": 2.76, "stable_charges": [1, -1], "further_charges_may_be_stable": true, "transition_levels": [{"charges": "+1/-1", "above_valence_band_eV": 0.62, "below_conduction_band_eV": 2.14}]}, "ground_state": {"method": "r²SCAN", "program": "our DFT code", "energy_above_hull_meV_per_atom": 0, "magnetic_order": "none"}, "notes_on_the_results": {"notes": ["Charges from +3 to −1 were calculated, in a supercell of 70 atoms whose images lie 11.2 Å apart. There, at one mean-value k-point, away from Γ, VASP relaxed 18 defect structures with PBEsol, and then, with r²SCAN, the best at each charge that the defect held. A relaxation stops, often at its first step in the second functional, once it is predicted to gain under 4 meV more in the first or 8 meV in the second, and that gain is counted. One that runs out of steps may have up to 50 meV left. The size correction (after Kumagai and Oba) uses a static permittivity of 13.9 to 15.1 by axis. Of three sites it is on the one that is lowest at a charge of −1, by 0.05 and 0.70 eV in PBEsol. Its other charges were started only there, and on another site its levels may differ.", "As the Fermi level rises through the gap, the defect's charge goes from +1 to −1. (+1/−1) lies 0.62 eV above the valence-band top and 2.14 eV below the conduction-band bottom. It takes more than one electron at once, but there the charge 0 lies 0.05 eV higher, so near that a negative U isn't shown.", "Counting from the valence-band top, the study from r²SCAN's energies, in HSE06's gap of 2.3 eV, has (+1/0) at 0.18 eV; (0/−1) at 0.27 eV. That puts (+1/0) 2.11 eV and (0/−1) 2.03 eV below HSE06's conduction-band bottom. That study's energy at a charge of 0 isn't plain r²SCAN's, whose self-interaction tends to spread a carrier. The trapped hole's energy is taken from its orbital, as calculated in the same structure without that carrier.", "At a charge of −1, it has 2 Y at 2.21 Å, 1 Ag at 2.35 Å and 1 Sr at 2.64 Å, where S had 1 Ag at 2.60 Å, 2 Y at 2.79 Å and 3 Sr at 3.09 to 3.13 Å (of which 2 Sr are now 3.49 Å away), and lies 0.5 Å off the site. At a charge of +1, it has 1 S at 1.78 Å, 2 Y at 2.33 Å and 1 Sr at 3.08 Å, where S had 1 Ag at 2.60 Å, 2 Y at 2.79 Å and 3 Sr at 3.09 to 3.13 Å (of which 1 Ag is now 3.30 Å away and 2 Sr are now 3.55 to 4.24 Å away), and lies 1.0 Å off the site, and one S atom has moved 1.1 Å towards the defect's site."]}, "run_times": {"this_property": ["Our DFT code, r²SCAN DFPT permittivity and Born charges with their ground state (14 atoms, 60 k-points, further k-points of its own for the field's response): 40 s on 16 vCPUs (AMD EPYC).", "Our DFT code, RPA@r²SCAN dielectric matrix at one q-point with its ground state (14 atoms, 3 k-points, 1,292 empty bands, 150 eV screening cutoff): 41 s on 16 vCPUs (Intel Xeon).", "Our DFT code, DD-RSH-CAM single point (14 atoms, 36 k-points): 2.1 min on 16 vCPUs (Intel Xeon).", "Our DFT code, DD-RSH-CAM's screened stand-in single point with band energies (14 atoms, 36 k-points, bands at 2 k-points): 2.7 min on 16 vCPUs (Intel Xeon).", "Our DFT code, r²SCAN single point (14 atoms, 36 k-points): 16 s on 4 vCPUs (Intel Xeon Platinum 8488C).", "Our DFT code, HSE06 single point with band energies (14 atoms, 36 k-points, bands at 2 k-points): 69 s on 16 vCPUs (AMD EPYC).", "Our DFT code, r²SCAN single point with band energies (14 atoms, 96 k-points, bands at 4 k-points): 42 s on 4 vCPUs (Intel Xeon).", "Our DFT code, r²SCAN DFPT Γ-point phonons, permittivity and Born charges with their ground state (14 atoms, 60 k-points, further k-points of its own for the field's response): 82 s on 16 vCPUs (AMD EPYC).", "pydefect, finite-size charge corrections, 24 runs: 2 to 3 s each on 4 vCPUs (AMD EPYC), summing to 52 s.", "Its runs, timed or not, include those on the perfect crystal, and the semilocal search for the defect's structures."]}}